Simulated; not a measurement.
{"formula": "C8H12ClN3O3S", "space_group": "P2_1", "property": "refractive index and optical absorption", "method": {"name": "r²SCAN+rVV10 by independent particles, moved to HSE06's gap, without excitons, local fields, phonons or spin–orbit coupling", "program": "dft", "known_error": "In our tests on three crystals of molecules or rare-gas atoms the refractive index was 6 to 9% too high, partly because their relaxed cells are denser than the measured ones."}, "notes": ["The onsets rest on HSE06's gap, which is too narrow in such crystals, and leave out excitons, which lower a real edge and so take back much of that error, or reverse it. In our two tests, that gap lay 0.3 and 0.4 eV above the measured edge of absorption.", "Coordinates of k are in the reciprocal axes of the conventional cell.", "The remaining notes are on the crystal's structure and ground state.", "In a crystal of molecules, the gap in r²SCAN+rVV10 was typically 35 to 45% narrower than by G₀W₀ in our tests."], "values": {"refractive_index_at_long_wavelengths": 1.74, "electronic_permittivity": 3.02, "refractive_index_at_589_nm": 1.77, "refractive_index_at_589_nm_by_polarisation": {"at 11° from c": 1.76, "along b": 1.77, "at 14° from a": 1.79}, "birefringence_at_long_wavelengths": 0.029, "birefringence_at_589_nm": 0.033, "abbe_number": 29, "onset_of_direct_absorption_at_1_per_μm_eV": 4.1, "onset_above_band_gap_eV": 0.03, "onset_of_direct_absorption_at_10_per_μm_eV": 4.26, "direct_absorption_at_589_nm_per_μm": 0, "efficiency_of_an_ideal_solar_cell_0.5_μm_thick_by_direct_absorption_percent": 0.0}, "structure": {"cell": {"a": 5.75, "b": 16.304, "c": 6.215, "beta": 114.63}, "sites": [["C", "2a", 0.0018, 0, 0.0404], ["C", "2a", 0.0436, 0.098, 0.7761], ["C", "2a", 0.1053, 0.5433, 0.1756], ["C", "2a", 0.1254, 0.2515, 0.3178], ["C", "2a", 0.3922, 0.237, 0.5099], ["C", "2a", 0.4062, 0.0706, 0.1437], ["C", "2a", 0.3857, 0.2588, 0.9132], ["C", "2a", 0.4471, 0.1714, 0.8702], ["H", "2a", 0.0259, 0.6334, 0.3859], ["H", "2a", 0.0501, 0.4213, 0.7303], ["H", "2a", 0.0781, 0.1996, 0.1938], ["H", "2a", 0.1237, 0.8119, 0.604], ["H", "2a", 0.126, 0.3074, 0.2204], ["H", "2a", 0.1797, 0.2667, 0.8548], ["H", "2a", 0.3002, 0.5324, 0.2996], ["H", "2a", 0.3109, 0.4335, 1.0091], ["H", "2a", 0.3222, 0.9884, 0.3526], ["H", "2a", 0.3539, 0.6564, 0.0174], ["H", "2a", 0.5099, 0.7764, 0.9025], ["H", "2a", 0.5328, 0.232, 0.4345], ["O", "2a", 0.0595, 0.7556, 0.5884], ["O", "2a", 0.3937, 0.1617, 0.6286], ["O", "2a", 0.373, 0.5815, 0.7171], ["N", "2a", 0.1245, 0.4443, 0.8974], ["N", "2a", 0.2468, 0.0172, 0.1902], ["N", "2a", 0.2918, 0.1111, 0.928], ["S", "2a", 0.4972, 0.818, 0.2653], ["Cl", "2a", 0.3188, 0.9229, 0.6638]], "relaxed_in": "r²SCAN+rVV10", "starting_structure": "a measured one from the Crystallography Open Database"}, "ground_state": {"method": "r²SCAN+rVV10", "program": "dft", "energy_above_hull_meV_per_atom": 207, "magnetic_order": "none"}, "notes_on_the_results": {"notes": ["Every transition is moved up by 0.94 eV, which makes the least direct gap 4.09 eV, as in HSE06. The band gap in HSE06 is 4.07 eV, and without phonons nothing is absorbed between the two.", "The transition across r²SCAN+rVV10's least direct gap, at the zone-boundary point k = (0.5, 0, −0.5), is weak: its Kane energy 2|p|²/m is 0.05 eV, as a mean over polarisations. That is summed over the 2 transitions within about 0.03 eV of the lowest. The first transition at that point whose mean Kane energy is 1 eV or more lies 0.62 eV higher.", "Some polarisation reaches 1 per μm at 4.09 eV, and at 5.14 eV all of them do, a spread of 1.04 eV. The first polarisation lies at 6° from a and the last at 56° from a, 62° apart. In between, the strongest absorption falls back to 0.00 per μm, at 4.52 eV.", "Up to 11 eV, the mean ε₂, smoothed by 0.1 eV, has 6 peaks, of which the lowest in energy and the most prominent are 0.57 at 4.3 eV, 3.0 at 4.8 eV, 2.3 at 6.1 eV and 3.2 at 7.4 eV.", "The remaining notes are on the crystal's structure and ground state.", "Its volume ends 7% smaller than in the measured structure from which it began. The calculation leaves out thermal and zero-point expansion."]}, "run_times": {"this_property": ["HSE06 single point with band energies (56 atoms, 12 k-points, bands at 7 k-points): 43 s on 16 vCPUs (AMD EPYC).", "r²SCAN+rVV10 single point with independent-particle optics (56 atoms, 48 k-points, 221 bands, k·p interpolation between the k-points): 54 s on 16 vCPUs (AMD EPYC).", "r²SCAN+rVV10 single point with independent-particle optics (56 atoms, 48 k-points, 1 k-point for the optics, 78 empty bands): 49 s on 16 vCPUs (AMD EPYC).", "Together these used 39 vCPU-minutes."]}}